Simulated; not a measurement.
{"subject": "A step of wet etching: the Si–O bond of Si(OH)₃–OSO₂OH, attacked in water by HO₂⁻, keeping its O–O bond, with 3 further water molecules", "context": "The cluster is a free molecule that stands for one site of SiO₂ in sulfuric acid, with no lattice to hold it. The etchant is met in the SC-1 clean. Clusters and etchants are crossed systematically, so this needn't be a workable etch, and one step's rate isn't a film's etch rate.", "cluster_smiles": "O=S(=O)(O)[O:2][Si:1](O)(O)O", "etchant_smiles": "[O-:3]O", "numbered_atoms": "1 is the centre, 2 leaves it, and 3 or an atom like it attacks. Protons on N, O, S and halogens are free to move, so the names are of the starting forms.", "total_charge": -1, "method": {"search": "A learned potential (OrbMol-v2), with a correction for the solvent that we fitted to DFT, searched at random for the complexes, intermediates and saddles, with protons passing directly or by way of the other molecules. It kept only paths on which the named etchant breaks the named bond, though a water may bind the centre too, and which leave the cluster's other bonds whole. So an attack by another of the molecules, on another bond or on a capping group may be faster. Most of that search ran on a quicker network that we taught to copy the potential, which then refined the lowest. All structures are closed shells, so no path by way of radicals, or of the solid's own electrons and holes, was searched.", "structures_and_vibrations": "B3LYP-D4 in PySCF, in a C-PCM continuum of water with SMD's radii (but at least 2 Å for metals), then converged the lowest candidates, followed each saddle downhill to both its ends by relaxations in short steps, and gave the vibrations, by differences of its forces. Its basis is def2-SVP on H to F, and def2-TZVP on heavier atoms without the main groups' f functions, with diffuse functions on N, chalcogens and halogens. Every structure, vibration and energy here is from DFT or beyond. ", "energies": "Final energies are single points by PySCF, in the def2-TZVPD basis with density fitting, in SMD's continuum of water at 25 °C, with SMD18's radii for Br and I and at least 2 Å for each metal. Elements past Kr have def2's scalar-relativistic core potentials, and there is no other relativity, no spin–orbit coupling and no counterpoise correction. The second continuum is C-PCM, with 1.2 times the van der Waals radii (1.32 Å for H, and at least 2.4 Å for metals) and no surface tensions. The values in a vacuum are on the same structures. There most ions with two or more negative charges don't bind their last electrons, which only the basis holds in. CCSD(T) is a composite estimate of its basis limit in a vacuum, with ωB97M-V's solvation energy added: Hartree–Fock in quadruple zeta, MP2's correlation extrapolated from triple and quadruple zeta (both by PySCF), and Psi4's DLPNO-CCSD(T) less its local MP2 in triple zeta, with its normal cut-offs, but for a tight one on pairs and looser ones on triples. The bases are jun-cc-pV(n+d)Z for H, B to F and Al to Cl, cc-pwCVnZ for the d block, and aug-cc-pwCVnZ less its highest diffuse shell for the heavier p block, with core potentials from Cu on. The d block's outer cores and the heavier p block's d shells are correlated, and other cores are frozen. On 14 small reactions of ours, the local approximation was 0.014 eV (0.6% of their mean size) from canonical CCSD(T) on average, and at most 0.04 eV (3%), and bound every complex a little too weakly.", "charges_and_bond_orders": "Charges, Wiberg's bond orders (both in intrinsic atomic orbitals) and frontier levels are ωB97M-V's in SMD. Atoms are numbered by their lines in that point's own structure, and angles are in degrees.", "free_energies": "A free energy adds to each method's energy the zero-point and thermal terms of a rigid rotor and harmonic oscillator, with Grimme's free-rotor entropy for soft modes, at 1 mol/L. Each state is the lowest arrangement that was found for it, with no symmetry number or entropy of conformers, so values are for one bond. Changes of conformer and of hydrogen bonds, the moves of protons away from an intermediate's centre or within the reactants' and products' complexes, and a metal's uptake of water are all taken to be fast.", "barriers_and_rates": "The barrier is the largest rise in free energy along the path, from the separate reactants, their complex, or any intermediate that is reached before that rise's top. B3LYP-D4, with estimated thermal terms, judges which minima off the path are so reached. But where such a minimum seemed deep enough to raise the barrier, and its way in lay within about 30 kJ/mol of that top, ωB97M-V at 25 °C settles it for all methods. Every method's barrier is along the path that is lowest by ωB97M-V, which needn't be its own lowest. Rates are Eyring's, with no tunnelling or recrossing. The continuum is that of pure water at 25 °C at every temperature, which is a rough stand-in for a hot or concentrated bath, and its own entropy is counted in the energy. Bringing molecules together costs a gas's entropy here, so a barrier from the separate reactants probably grows too fast with temperature, by roughly 15 kJ/mol in 100 K, and these rates give no reliable activation energy."}, "known_errors": "These calculations missed their check against measurements, in every method. On 31 measured rates of molecules in water, ωB97M-V's barriers are 13 kJ/mol (17%) off on average, which is over a hundredfold in rate. It orders 49 of 53 clearly different pairs of molecules' rates rightly, but its differences are about as far off as the measured ones are large. Against 19 etch rates of Si, Ge and their compounds, each taken as one site's barrier, it's 27 kJ/mol (30%) off, and orders only 16 of 21 clear pairs rightly, so it doesn't predict selectivities. Its 22 activation energies are 30 kJ/mol (51%) too low on average. No molecule tested an oxidation, fluoride's attack on Si, or any bond of Si or Ge but Si–O, and nothing tested HfO₂, ZrO₂, a low-k film or any III–V compound but AlN. For Si–O bonds, ωB97M-V's barriers are 13 kJ/mol (19%) too high on average for four methylsiloxanes with H₃O⁺ and OH⁻, but 30 (30%) too low against six etch rates of silica. In our own tests, three new searches in place of the one, with an earlier and less thorough way of following them up, moved 102 barriers by 4 kJ/mol (6%) on average, 13 of them by over 10, and by at most 26. Converging and vibrating the structures again in a triple-zeta basis on every atom moved 21 smaller cases' barriers by 1.2 kJ/mol (1.4%) on average, and by at most 4. The forces leave out the grid's response. Adding it, on a finer grid, moved 34 structures' free energies by 0.3 kJ/mol on average (0.4% of a typical barrier), and by at most 3.", "separate_reactants": {"about": "The zero of every level is the cluster alone at 1 mol/L, and the etchant together with its waters at 1 mol/L, each in the continuum. The etchant's waters are arranged as in a further search, for forms with fewer hydrogen bonds, whose softer vibrations lower the free energy. ", "cluster": {"centre": "Si6", "centre's_charge": 1.98, "centre's_neighbours": [{"atoms": "Si6–O5", "group": "O(S), which leaves", "length_ang": 1.697, "bond_order": 0.59, "charge": -0.93, "hydrogen_bonds_accepted": 0}, {"atoms": "Si6–O7", "group": "OH", "length_ang": 1.628, "bond_order": 0.76, "charge": -0.89, "hydrogen_bonds_accepted": 1, "angle_from_the_leaving_atom": 99}, {"atoms": "Si6–O8", "group": "OH", "length_ang": 1.611, "bond_order": 0.8, "charge": -0.9, "hydrogen_bonds_accepted": 0, "angle_from_the_leaving_atom": 112}, {"atoms": "Si6–O9", "group": "OH", "length_ang": 1.609, "bond_order": 0.8, "charge": -0.9, "hydrogen_bonds_accepted": 0, "angle_from_the_leaving_atom": 107}], "highest_filled_eV": -11.837, "lowest_empty_eV": 0.48}, "etchant_with_its_waters": {"molecules": "HO₂⁻ + 3 H₂O", "highest_filled_eV": -8.871, "imaginary_modes_counted_as_real_per_cm": ["54i"]}}, "mechanism": "associative: the centre takes a new group, and the bond breaks afterwards", "lowest_path_found": [{"point": "the reactants' complex", "molecules": "SiH₃SO₇⁻ + H₂O₂ + 3 H₂O", "free_energy_at_25_C_kJ_per_mol": {"ωB97M-V": -114.3, "PBE0-D3(BJ)": -118.8, "r²SCAN-D4": -115.3, "LC-ωPBE-D3(BJ)": -110.8, "ωB97M-V in C-PCM": -121.6}, "energy_without_thermal_terms_by_ωB97M-V_kJ_per_mol": -200.7, "centre": "Si6", "centre's_charge": 1.94, "centre's_neighbours": [{"atoms": "Si6–O5", "group": "O(S), which leaves", "length_ang": 1.683, "bond_order": 0.63, "charge": -0.96, "hydrogen_bonds_accepted": 0}, {"atoms": "Si6–O7", "group": "OH", "length_ang": 1.623, "bond_order": 0.78, "charge": -0.94, "hydrogen_bonds_accepted": 0, "angle_from_the_leaving_atom": 110}, {"atoms": "Si6–O8", "group": "OH", "length_ang": 1.616, "bond_order": 0.8, "charge": -0.94, "hydrogen_bonds_accepted": 0, "angle_from_the_leaving_atom": 111}, {"atoms": "Si6–O9", "group": "OH", "length_ang": 1.621, "bond_order": 0.78, "charge": -0.94, "hydrogen_bonds_accepted": 0, "angle_from_the_leaving_atom": 105}], "imaginary_modes_counted_as_real_per_cm": ["8i"]}, {"point": "saddle 1", "what": "Between the two ends of its descents, Si6–O10 forms.", "unstable_mode_per_cm": "62i", "that_mode_mostly_changes": ["Si6–O10"], "free_energy_at_25_C_kJ_per_mol": {"ωB97M-V": -76.9, "PBE0-D3(BJ)": -73.7, "r²SCAN-D4": -75.7, "LC-ωPBE-D3(BJ)": -71.8, "ωB97M-V in C-PCM": -82.4}, "energy_without_thermal_terms_by_ωB97M-V_kJ_per_mol": -165.5, "centre": "Si6", "centre's_charge": 1.89, "centre's_neighbours": [{"atoms": "Si6–O5", "group": "O(S), which leaves", "length_ang": 1.733, "bond_order": 0.58, "charge": -0.96, "hydrogen_bonds_accepted": 0}, {"atoms": "Si6–O7", "group": "OH", "length_ang": 1.658, "bond_order": 0.7, "charge": -0.89, "hydrogen_bonds_accepted": 2, "angle_from_the_leaving_atom": 100}, {"atoms": "Si6–O8", "group": "OH", "length_ang": 1.625, "bond_order": 0.78, "charge": -0.93, "hydrogen_bonds_accepted": 0, "angle_from_the_leaving_atom": 102}, {"atoms": "Si6–O9", "group": "OH", "length_ang": 1.643, "bond_order": 0.74, "charge": -0.91, "hydrogen_bonds_accepted": 0, "angle_from_the_leaving_atom": 97}, {"atoms": "Si6–O10", "group": "OH(O)", "length_ang": 2.21, "bond_order": 0.22, "charge": -0.38, "hydrogen_bonds_accepted": 0, "angle_from_the_leaving_atom": 178}]}, {"point": "intermediate 1", "what": "an adduct", "molecules": "SiH₅SO₉⁻ + 3 H₂O", "free_energy_at_25_C_kJ_per_mol": {"ωB97M-V": -80.8, "PBE0-D3(BJ)": -78.0, "r²SCAN-D4": -81.5, "LC-ωPBE-D3(BJ)": -76.9, "ωB97M-V in C-PCM": -85.3}, "energy_without_thermal_terms_by_ωB97M-V_kJ_per_mol": -172.0, "centre": "Si6", "centre's_charge": 1.87, "centre's_neighbours": [{"atoms": "Si6–O5", "group": "O(S), which leaves", "length_ang": 1.766, "bond_order": 0.55, "charge": -0.96, "hydrogen_bonds_accepted": 0}, {"atoms": "Si6–O7", "group": "OH", "length_ang": 1.665, "bond_order": 0.69, "charge": -0.89, "hydrogen_bonds_accepted": 1, "angle_from_the_leaving_atom": 97}, {"atoms": "Si6–O8", "group": "OH", "length_ang": 1.647, "bond_order": 0.73, "charge": -0.92, "hydrogen_bonds_accepted": 0, "angle_from_the_leaving_atom": 98}, {"atoms": "Si6–O9", "group": "OH", "length_ang": 1.646, "bond_order": 0.74, "charge": -0.91, "hydrogen_bonds_accepted": 0, "angle_from_the_leaving_atom": 94}, {"atoms": "Si6–O10", "group": "OH(O)", "length_ang": 1.997, "bond_order": 0.32, "charge": -0.37, "hydrogen_bonds_accepted": 0, "angle_from_the_leaving_atom": 179}]}, {"point": "saddle 2", "what": "Between the two ends of its descents, H21 moves from O10 to O14 and H25 moves from O14 to O13.", "unstable_mode_per_cm": "449i", "that_mode_mostly_changes": ["O10–H21", "O14–H21"], "free_energy_at_25_C_kJ_per_mol": {"ωB97M-V": -76.3, "PBE0-D3(BJ)": -76.7, "r²SCAN-D4": -82.8, "LC-ωPBE-D3(BJ)": -75.0, "ωB97M-V in C-PCM": -75.8}, "energy_without_thermal_terms_by_ωB97M-V_kJ_per_mol": -162.4, "centre": "Si6", "centre's_charge": 1.86, "centre's_neighbours": [{"atoms": "Si6–O5", "group": "O(S), which leaves", "length_ang": 1.823, "bond_order": 0.5, "charge": -0.96, "hydrogen_bonds_accepted": 0}, {"atoms": "Si6–O7", "group": "OH", "length_ang": 1.658, "bond_order": 0.72, "charge": -0.93, "hydrogen_bonds_accepted": 0, "angle_from_the_leaving_atom": 94}, {"atoms": "Si6–O8", "group": "OH", "length_ang": 1.669, "bond_order": 0.7, "charge": -0.9, "hydrogen_bonds_accepted": 1, "angle_from_the_leaving_atom": 94}, {"atoms": "Si6–O9", "group": "OH", "length_ang": 1.655, "bond_order": 0.73, "charge": -0.91, "hydrogen_bonds_accepted": 0, "angle_from_the_leaving_atom": 90}, {"atoms": "Si6–O10", "group": "O(O)", "length_ang": 1.872, "bond_order": 0.41, "charge": -0.43, "hydrogen_bonds_accepted": 1, "angle_from_the_leaving_atom": 176}], "other_changing_bonds": [{"atoms": "O10–H21", "length_ang": 1.218, "bond_order": 0.4}, {"atoms": "O13–H25", "length_ang": 1.561, "bond_order": 0.18}, {"atoms": "O14–H21", "length_ang": 1.198, "bond_order": 0.43}, {"atoms": "O14–H25", "length_ang": 1.026, "bond_order": 0.66}]}, {"point": "intermediate 2", "what": "an adduct", "molecules": "SiH₄SO₉²⁻ + H₃O⁺ + 2 H₂O", "free_energy_at_25_C_kJ_per_mol": {"ωB97M-V": -77.3, "PBE0-D3(BJ)": -78.6, "r²SCAN-D4": -82.9, "LC-ωPBE-D3(BJ)": -75.7, "ωB97M-V in C-PCM": -74.7}, "energy_without_thermal_terms_by_ωB97M-V_kJ_per_mol": -172.1, "centre": "Si6", "centre's_charge": 1.85, "centre's_neighbours": [{"atoms": "Si6–O5", "group": "O(S), which leaves", "length_ang": 1.872, "bond_order": 0.46, "charge": -0.97, "hydrogen_bonds_accepted": 0}, {"atoms": "Si6–O7", "group": "OH", "length_ang": 1.689, "bond_order": 0.66, "charge": -0.87, "hydrogen_bonds_accepted": 1, "angle_from_the_leaving_atom": 91}, {"atoms": "Si6–O8", "group": "OH", "length_ang": 1.661, "bond_order": 0.72, "charge": -0.92, "hydrogen_bonds_accepted": 0, "angle_from_the_leaving_atom": 92}, {"atoms": "Si6–O9", "group": "OH", "length_ang": 1.663, "bond_order": 0.71, "charge": -0.91, "hydrogen_bonds_accepted": 0, "angle_from_the_leaving_atom": 88}, {"atoms": "Si6–O10", "group": "O(O)", "length_ang": 1.783, "bond_order": 0.51, "charge": -0.54, "hydrogen_bonds_accepted": 1, "angle_from_the_leaving_atom": 176}]}, {"point": "saddle 3", "what": "Between the two ends of its descents, Si6–O5 breaks.", "unstable_mode_per_cm": "143i", "that_mode_mostly_changes": ["O5–Si6"], "free_energy_at_25_C_kJ_per_mol": {"ωB97M-V": -67.4, "PBE0-D3(BJ)": -68.9, "r²SCAN-D4": -71.8, "LC-ωPBE-D3(BJ)": -64.4, "ωB97M-V in C-PCM": -63.5}, "energy_without_thermal_terms_by_ωB97M-V_kJ_per_mol": -157.4, "centre": "Si6", "centre's_charge": 1.89, "centre's_neighbours": [{"atoms": "Si6–O5", "group": "O(S), which leaves", "length_ang": 2.263, "bond_order": 0.23, "charge": -1.01, "hydrogen_bonds_accepted": 0}, {"atoms": "Si6–O7", "group": "OH", "length_ang": 1.63, "bond_order": 0.78, "charge": -0.93, "hydrogen_bonds_accepted": 0, "angle_from_the_leaving_atom": 87}, {"atoms": "Si6–O8", "group": "OH", "length_ang": 1.67, "bond_order": 0.67, "charge": -0.86, "hydrogen_bonds_accepted": 1, "angle_from_the_leaving_atom": 79}, {"atoms": "Si6–O9", "group": "OH", "length_ang": 1.642, "bond_order": 0.74, "charge": -0.91, "hydrogen_bonds_accepted": 0, "angle_from_the_leaving_atom": 82}, {"atoms": "Si6–O10", "group": "O(O)", "length_ang": 1.722, "bond_order": 0.59, "charge": -0.57, "hydrogen_bonds_accepted": 0, "angle_from_the_leaving_atom": 172}]}, {"point": "the products' complex", "molecules": "SiH₄O₅ + HSO₄⁻ + 3 H₂O", "free_energy_at_25_C_kJ_per_mol": {"ωB97M-V": -108.2, "PBE0-D3(BJ)": -112.7, "r²SCAN-D4": -113.4, "LC-ωPBE-D3(BJ)": -102.5, "ωB97M-V in C-PCM": -114.3}, "energy_without_thermal_terms_by_ωB97M-V_kJ_per_mol": -194.0, "centre": "Si6", "centre's_charge": 1.95, "centre's_neighbours": [{"atoms": "Si6–O5", "group": "O(S), which leaves", "length_ang": 3.762, "bond_order": 0, "charge": -0.98, "hydrogen_bonds_accepted": 2}, {"atoms": "Si6–O7", "group": "OH", "length_ang": 1.629, "bond_order": 0.76, "charge": -0.91, "hydrogen_bonds_accepted": 0}, {"atoms": "Si6–O8", "group": "OH", "length_ang": 1.623, "bond_order": 0.79, "charge": -0.93, "hydrogen_bonds_accepted": 0}, {"atoms": "Si6–O9", "group": "OH", "length_ang": 1.614, "bond_order": 0.79, "charge": -0.94, "hydrogen_bonds_accepted": 0}, {"atoms": "Si6–O10", "group": "O(O)", "length_ang": 1.689, "bond_order": 0.62, "charge": -0.56, "hydrogen_bonds_accepted": 1}]}], "barrier": {"at_25_C_kJ_per_mol": {"ωB97M-V": 46.9, "PBE0-D3(BJ)": 49.9, "r²SCAN-D4": 43.5, "LC-ωPBE-D3(BJ)": 46.3, "ωB97M-V in C-PCM": 58.1}, "range_over_the_methods_kJ_per_mol": 14.6, "that_range_as_percent_of_ωB97M-V's_barrier": 31, "by_ωB97M-V_it_runs": "from the reactants' complex to saddle 3", "its_parts_by_ωB97M-V_kJ_per_mol": {"energy_in_a_vacuum": 93.5, "the_continuum": -50.1, "zero_point_energy": -2.4, "thermal_enthalpy": -4.0, "minus_T_times_entropy": 9.9}, "the_same_rise_by_the_structures'_B3LYP-D4_kJ_per_mol": 57.9}, "rates": [{"celsius": 25, "barrier_by_ωB97M-V_kJ_per_mol": 46.9, "log10_of_the_rate_per_second_with_1_mol_per_L_of_etchant": {"ωB97M-V": 4.6, "PBE0-D3(BJ)": 4.1, "r²SCAN-D4": 5.2, "LC-ωPBE-D3(BJ)": 4.7, "ωB97M-V in C-PCM": 2.6}, "log10_of_the_dilute_rate_constant_from_the_separate_reactants_by_ωB97M-V_L_per_mol_s": "so high that the reactants' meeting would limit it"}, {"celsius": 80, "barrier_by_ωB97M-V_kJ_per_mol": 48.6, "log10_of_the_rate_per_second_with_1_mol_per_L_of_etchant": {"ωB97M-V": 5.7, "PBE0-D3(BJ)": 5.2, "r²SCAN-D4": 6.2, "LC-ωPBE-D3(BJ)": 5.8, "ωB97M-V in C-PCM": 4.0}}], "another_path": {"mechanism": "associative: the centre takes a new group, and the bond breaks afterwards", "points": ["the reactants' complex", {"point": "saddle 4", "what": "Between the two ends of its descents, Si6–O10 forms, H21 moves from O10 to O14 and H25 moves from O14 to O13.", "unstable_mode_per_cm": "436i", "that_mode_mostly_changes": ["O10–H21", "O14–H21"], "free_energy_at_25_C_kJ_per_mol": {"ωB97M-V": -67.3, "PBE0-D3(BJ)": -69.6, "r²SCAN-D4": -75.9, "LC-ωPBE-D3(BJ)": -66.7, "ωB97M-V in C-PCM": -63.8}, "energy_without_thermal_terms_by_ωB97M-V_kJ_per_mol": -153.9, "centre": "Si6", "centre's_charge": 1.86, "centre's_neighbours": [{"atoms": "Si6–O5", "group": "O(S), which leaves", "length_ang": 1.79, "bond_order": 0.52, "charge": -0.96, "hydrogen_bonds_accepted": 0}, {"atoms": "Si6–O7", "group": "OH", "length_ang": 1.671, "bond_order": 0.69, "charge": -0.9, "hydrogen_bonds_accepted": 1, "angle_from_the_leaving_atom": 95}, {"atoms": "Si6–O8", "group": "OH", "length_ang": 1.657, "bond_order": 0.72, "charge": -0.91, "hydrogen_bonds_accepted": 0, "angle_from_the_leaving_atom": 92}, {"atoms": "Si6–O9", "group": "OH", "length_ang": 1.656, "bond_order": 0.72, "charge": -0.92, "hydrogen_bonds_accepted": 0, "angle_from_the_leaving_atom": 92}, {"atoms": "Si6–O10", "group": "O(O)", "length_ang": 1.902, "bond_order": 0.4, "charge": -0.45, "hydrogen_bonds_accepted": 1, "angle_from_the_leaving_atom": 179}], "other_changing_bonds": [{"atoms": "O10–H21", "length_ang": 1.253, "bond_order": 0.38}, {"atoms": "O13–H25", "length_ang": 1.533, "bond_order": 0.19}, {"atoms": "O14–H21", "length_ang": 1.169, "bond_order": 0.46}, {"atoms": "O14–H25", "length_ang": 1.033, "bond_order": 0.64}]}, "intermediate 2", "saddle 3", "the products' complex"], "barrier_at_25_C_kJ_per_mol": {"ωB97M-V": 47.0, "PBE0-D3(BJ)": 49.9, "r²SCAN-D4": 43.5, "LC-ωPBE-D3(BJ)": 46.3, "ωB97M-V in C-PCM": 58.1}}, "net_reaction": {"about": "That bond's reaction with the neutral reagent, between separate molecules in the continuum with no explicit water, each at 1 mol/L but for water, which is pure. Against eight measured equilibria, ωB97M-V's net reactions are 28 kJ/mol (109%) too favourable for the four in which HF replaces a borate's OH, and 6 (47%) off on average for the rest.", "smiles": "O=S(=O)(O)O[Si](O)(O)O + OO >> O=S(=O)(O)O + OO[Si](O)(O)O", "free_energy_at_25_C_kJ_per_mol": {"ωB97M-V": 9.4, "PBE0-D3(BJ)": 10.8, "r²SCAN-D4": 6.7, "LC-ωPBE-D3(BJ)": 13.2, "CCSD(T)": 9.7, "ωB97M-V in C-PCM": 8.5}, "energy_without_thermal_terms_by_ωB97M-V_kJ_per_mol": 18.1}, "other_saddles_or_held_points": {"about": "These are the structures' own B3LYP-D4 energies, with no thermal terms, above the reactants' complex. None is on the paths above.", "list": [{"between": ["the reactants' complex", "the products' complex"], "is_a_saddle": true, "energy_kJ_per_mol": 75.3, "changing_bonds_ang": ["O–Si 2.28", "O–H 1.56", "O–H 1.40", "O–H 1.02", "O–H 1.08"]}]}, "starts_in_the_search": 10198, "series": ["Si(OH)₃ bound to a glass's dopant through O, in which what changes is the group that leaves", "Si(OH)₃–OSO₂OH with each etchant"], "structures_ang": {"the separate cluster": ["O 1.312 2.510 -1.358", "S 0.370 1.463 -1.152", "O -0.122 0.714 -2.268", "O -0.828 2.095 -0.358", "O 0.981 0.462 -0.113", "Si 0.271 -0.920 0.569", "O -1.264 -0.393 0.701", "O 0.488 -2.220 -0.358", "O 1.059 -1.242 1.934", "H -1.404 1.381 0.020", "H -2.007 -0.964 0.951", "H 0.078 -2.279 -1.235", "H 1.067 -0.608 2.668"], "the reactants' complex": ["O 0.554 -1.526 -1.545", "S -0.043 -0.224 -1.836", "O -1.497 -0.259 -1.939", "O 0.602 0.459 -2.950", "O 0.220 0.691 -0.562", "Si 1.287 0.720 0.738", "O 1.444 -0.776 1.350", "O 2.736 1.268 0.275", "O 0.643 1.788 1.772", "O -0.748 -2.364 1.393", "O -0.640 -3.231 0.248", "O -2.636 -0.650 0.578", "O 3.226 1.272 -2.355", "O -1.899 1.266 2.431", "H -3.556 -0.953 0.533", "H 0.645 -1.358 1.424", "H 2.971 1.287 -0.694", "H -0.299 1.627 2.063", "H -0.178 -2.660 -0.418", "H -1.519 -1.773 1.158", "H -2.359 -0.481 -0.351", "H 2.343 1.029 -2.711", "H 3.393 2.168 -2.686", "H -2.229 0.628 1.754", "H -2.460 2.051 2.333"], "saddle 1": ["O -3.808 0.552 -1.794", "S -2.389 0.264 -1.689", "O -2.055 -1.134 -1.978", "O -1.544 1.199 -2.445", "O -2.038 0.496 -0.166", "Si -0.542 0.737 0.677", "O 0.412 1.253 -0.577", "O -0.250 -0.747 1.271", "O -1.073 1.883 1.727", "O 1.345 1.105 1.765", "O 2.017 2.285 1.299", "O 3.138 -0.683 1.200", "O 2.427 -0.509 -1.415", "O -1.669 -2.760 0.210", "H 2.954 -0.760 0.228", "H -0.095 1.441 -1.401", "H -0.805 -1.502 0.932", "H -1.981 2.185 1.573", "H 1.737 2.296 0.356", "H 2.927 -1.552 1.574", "H 2.028 0.365 1.595", "H 1.999 -1.296 -1.786", "H 1.689 0.102 -1.197", "H -2.510 -2.932 0.661", "H -1.913 -2.286 -0.618"], "intermediate 1": ["O -4.018 -0.821 -1.072", "S -2.588 -0.586 -0.989", "O -1.797 -1.831 -0.991", "O -2.086 0.382 -1.969", "O -2.348 0.064 0.424", "Si -0.797 0.487 1.153", "O -0.247 1.445 -0.093", "O -0.183 -1.036 1.285", "O -1.483 1.208 2.464", "O 0.934 0.973 2.021", "O 1.252 2.367 1.939", "O 0.680 -2.037 -2.202", "O 1.983 0.265 -1.436", "O 2.980 -0.079 1.012", "H -0.223 -1.955 -1.817", "H -0.843 1.479 -0.866", "H -0.636 -1.687 0.719", "H -2.451 1.247 2.445", "H 0.979 2.580 1.019", "H 0.540 -2.103 -3.158", "H 1.785 0.489 1.634", "H 1.548 -0.565 -1.753", "H 1.245 0.782 -1.053", "H 2.717 -0.050 0.047", "H 3.057 -1.020 1.237"], "saddle 2": ["O -4.094 -0.810 -1.098", "S -2.657 -0.591 -1.047", "O -1.890 -1.857 -1.029", "O -2.164 0.319 -2.089", "O -2.371 0.104 0.319", "Si -0.746 0.525 1.029", "O -0.246 -1.051 1.149", "O -0.259 1.401 -0.305", "O -1.489 1.290 2.295", "O 0.895 0.887 1.855", "O 1.183 2.285 2.000", "O 0.557 -2.081 -2.316", "O 1.929 0.172 -1.555", "O 2.861 -0.067 0.826", "H -0.320 -2.009 -1.872", "H -0.748 -1.659 0.574", "H -0.891 1.360 -1.050", "H -2.453 1.338 2.223", "H 1.133 2.399 2.966", "H 0.946 -2.896 -1.963", "H 1.903 0.410 1.365", "H 1.493 -0.670 -1.843", "H 1.181 0.715 -1.218", "H 3.629 0.515 0.956", "H 2.618 -0.028 -0.169"], "intermediate 2": ["O -3.950 -0.912 -1.191", "S -2.528 -0.629 -1.078", "O -1.709 -1.865 -1.031", "O -2.031 0.292 -2.114", "O -2.318 0.081 0.284", "Si -0.693 0.541 1.091", "O -0.175 1.326 -0.312", "O -0.268 -1.053 1.280", "O -1.570 1.402 2.212", "O 0.816 0.928 1.960", "O 0.987 2.346 2.188", "O 0.827 -1.951 -2.046", "O 1.935 0.234 -1.332", "O 3.122 0.003 0.921", "H 0.770 -2.044 -3.010", "H -0.805 1.268 -1.061", "H -0.749 -1.656 0.684", "H -2.517 1.478 2.028", "H 0.206 2.563 2.733", "H -0.111 -1.912 -1.727", "H 2.317 0.322 1.413", "H 1.534 -0.667 -1.645", "H 1.135 0.755 -0.970", "H 2.511 0.059 -0.495", "H 3.264 -0.909 1.219"], "saddle 3": ["O -0.643 2.118 1.980", "S -1.379 1.528 0.838", "O -2.817 1.801 0.933", "O -0.838 2.078 -0.453", "O -1.124 0.047 0.829", "Si -1.187 -1.449 -0.868", "O -1.067 -0.183 -1.887", "O 0.230 -1.904 -0.110", "O -2.609 -1.842 -0.146", "O -1.348 -2.724 -2.015", "O -0.188 -2.778 -2.881", "O 1.440 0.669 2.854", "O 2.127 -0.270 0.593", "O 1.791 1.747 -0.934", "H 0.669 1.240 2.584", "H -0.958 0.717 -1.493", "H 0.617 -2.729 -0.446", "H -2.817 -1.290 0.623", "H -0.477 -2.257 -3.653", "H 2.101 1.277 3.220", "H 1.389 -0.913 0.331", "H 2.048 0.542 -0.041", "H 1.895 0.087 1.538", "H 0.840 1.968 -0.747", "H 2.304 2.520 -0.649"], "the products' complex": ["O 2.809 0.336 -0.090", "S 2.119 1.611 0.102", "O 2.980 2.772 0.021", "O 1.574 1.639 1.590", "O 0.927 1.708 -0.767", "Si -0.863 -1.539 -1.402", "O -1.879 -2.306 -2.418", "O -0.171 -0.300 -2.188", "O 0.121 -2.679 -0.821", "O -1.666 -0.966 -0.031", "O -2.720 -0.046 -0.425", "O -1.597 2.275 0.172", "O -0.123 -0.262 2.148", "O 1.826 -2.000 1.084", "H 0.896 0.905 1.778", "H -2.404 -1.782 -3.041", "H 0.276 0.418 -1.673", "H 0.792 -2.452 -0.109", "H -2.314 0.848 -0.200", "H -0.675 2.178 -0.159", "H -1.976 3.004 -0.342", "H -0.630 -0.107 2.959", "H -0.781 -0.448 1.438", "H 1.197 -1.574 1.702", "H 2.281 -1.233 0.673"], "saddle 4": ["O -4.166 -0.676 -1.080", "S -2.718 -0.529 -1.077", "O -2.023 -1.779 -1.417", "O -2.250 0.596 -1.908", "O -2.338 -0.169 0.394", "Si -0.792 0.340 1.138", "O -0.298 1.265 -0.163", "O -0.289 -1.231 1.295", "O -1.579 1.079 2.394", "O 0.848 0.854 1.952", "O 1.076 2.276 1.913", "O 0.628 -2.125 -2.090", "O 1.956 0.153 -1.395", "O 2.861 -0.072 0.977", "H -0.319 -1.966 -1.861", "H -0.940 1.290 -0.908", "H 0.535 -1.415 1.767", "H -2.544 1.082 2.310", "H 0.845 2.487 0.983", "H 0.628 -2.304 -3.042", "H 1.910 0.378 1.488", "H 1.540 -0.700 -1.687", "H 1.187 0.677 -1.077", "H 3.618 0.519 1.124", "H 2.624 -0.030 -0.028"]}, "run_times": ["search by a learned potential (OrbMol-v2) plus a model of solvation (25 atoms): 657 s on 32 vCPUs (AMD EPYC).", "convergence of saddles, with the descents to their ends, by B3LYP-D4 in C-PCM water, in PySCF, 6 runs (25 atoms): 818 to 1,435 s each on 8 vCPUs (AMD EPYC, Intel Xeon).", "relaxation of the lowest candidates by B3LYP-D4 in C-PCM water, in PySCF, 4 runs (25 atoms): 491 to 974 s each on 8 vCPUs (AMD EPYC, Intel Xeon).", "vibrations by B3LYP-D4 in C-PCM water, in PySCF, 9 runs (13 to 25 atoms): 125 to 1,428 s each on 16 vCPUs (AMD EPYC, Intel Xeon).", "def2-TZVPD single points in PySCF, in four functionals in SMD water, and in ωB97M-V also in C-PCM and a vacuum, 9 runs (25 atoms): 554 to 1,274 s each on 8 vCPUs (AMD EPYC, Intel Xeon).", "search by a learned potential (OrbMol-v2) plus a model of solvation, 2 runs (12 to 13 atoms): 52 to 329 s each on 16 vCPUs (AMD EPYC).", "relaxation of the lowest candidates by B3LYP-D4 in C-PCM water, in PySCF, 5 runs (4 to 13 atoms): 19 to 208 s each on 4 vCPUs (AMD EPYC).", "vibrations by B3LYP-D4 in C-PCM water, in PySCF, 4 runs (4 to 12 atoms): 13 to 170 s each on 4 vCPUs (AMD EPYC).", "search by a learned potential (OrbMol-v2) plus a model of solvation, 3 runs (4 to 10 atoms): 60 to 228 s each on 4 vCPUs (AMD EPYC).", "def2-TZVPD single points in PySCF, in four functionals in SMD water, and in ωB97M-V also in C-PCM and a vacuum, 5 runs (4 to 13 atoms): 22 to 232 s each on 4 vCPUs (AMD EPYC, Intel Xeon)."]}